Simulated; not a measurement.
{"formula": "K4UO2(PO4)2", "space_group": "P4_2/nmc", "property": "large polarons", "method": {"name": "r²SCAN, by Fröhlich's model and Feynman's solution of it, from the band masses, the Born charges and the vibrations at Γ", "program": "dft", "known_error": "In our tests on six simple semiconductors and halides, the electrons' coupling lay within 20% of the value that follows from measurements in five (listed by Devreese, arXiv:cond-mat/0004497) and was half of it in CuCl (whose measured phonon we took from memory), and holes, edges of d or f bands and compounds of Pb, Bi or Po weren't tested."}, "notes": ["Spin–orbit coupling is left out. Where an edge is made of the levels of U, other than s levels, it can change that carrier's mass severalfold, and the other values change with the mass.", "Masses are in electron masses, at the polar phonons' energy from each band edge, and α is the Fröhlich coupling. The model leaves out short-range forces, which can trap a carrier whatever its α.", "The remaining notes are on the crystal's structure and ground state.", "Where empty 5f levels set the gap, that in r²SCAN can be far narrower than a hybrid functional's, and we haven't tested it against measurement.", "With spin–orbit coupling a gap in r²SCAN is usually too narrow, so it needn't be nearer the real one than the gap without."], "caution": "Some of these results are doubtful; see the notes after them.", "values": {"electron_frohlich_coupling": null, "electron_polaron_binding_meV": null, "electron_polaron_mass_m_e": null, "hole_frohlich_coupling": 15.3, "hole_polaron_binding_meV": null, "hole_polaron_mass_m_e": null, "mean_longitudinal_polar_phonon_meV": 45}, "structure": {"origin_choice": 2, "cell": {"a": 6.901, "c": 11.843}, "sites": [["K", "8g", 0.25, 0.0024, 0.5784], ["U", "2a", 0.75, 0.25, 0.75], ["P", "4d", 0.25, 0.25, 0.331], ["O", "4c", 0.75, 0.25, 0.5961], ["O", "8g", 0.25, 0.0664, 0.902], ["O", "8g", 0.25, 0.075, 0.2457]], "relaxed_in": "r²SCAN", "starting_structure": "a calculated one from the Materials Project"}, "ground_state": {"method": "r²SCAN", "program": "dft", "energy_above_hull_meV_per_atom": 0, "magnetic_order": "none"}, "notes_on_the_results": {"notes": ["ε∞ is 2.67 and ε₀ is 7.83, and 1/ε∞ − 1/ε₀, as a mean over directions, is 0.245. The longitudinal polar modes that screen most lie between 16 and 132 meV. One mean stands for them only roughly.", "Electrons, at A: their bands are flat in some direction, so they have no mass, and the model doesn't apply.", "Holes, at Γ: the conductivity mass is 9.8, and α uses ⟨√m⟩² = 11, over 2 bands. Summed over the polar modes, α is 15.26, and with a mean phonon of 45 meV the length √(ħ/2mω) is 2.7 Å. The polaron is bound by 1240 meV, and its mass is 25000. With the band's anisotropy, the coupling is taken to add to the polaron's mass as α = 19.53 would in a round band. The bands' mixing, which is left out, would make the polaron heavier. By direction and band, the masses run from about 2.8 to 150 or more, so one mass stands for them only roughly. The polaron's binding and mass count as no value, since so strongly coupled a carrier may well trap itself and hop, which a large polaron's model doesn't describe."]}, "run_times": {"this_property": ["r²SCAN DFPT Γ-point phonons, permittivity and Born charges with their ground state (34 atoms, 36 k-points, 144-point k-mesh for the field's response in a reduced basis): 17 min on 16 vCPUs (AMD EPYC).", "r²SCAN single point with band energies, 2 runs (34 atoms, 16 k-points, bands at 49 k-points): 24 to 36 s each on 16 vCPUs (Intel Xeon).", "r²SCAN single point with band energies, 2 runs (34 atoms, 16 k-points, bands at 5 k-points): 40 to 43 s each on 4 vCPUs (Intel Xeon).", "Together these used 4.9 vCPU-hours."]}}